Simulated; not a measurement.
{"reaction": "GaH2(OtBu) → GaH(OtBu) + H", "what": "Loss of H from (tert-butoxo)dihydridogallium as a radical, in the gas", "ligands": {"OtBu": "tert-butoxo"}, "about": "Each species is calculated as one uncharged molecule in vacuum, in its lowest form found, whatever its form in a real solid, liquid or vapour. Molecules are chosen to fill series, and some have never been made.", "series": ["Loss of H from MH2(OtBu) as a radical, in the gas", "Loss of X from Ga(OtBu)X2 as a radical, in the gas", "Loss of H from GaH2Z as a radical, in the gas"], "method": {"program": "The DFT code, in Gaussian basis sets, with all electrons and scalar relativity (X2C).", "structures": "Shapes, conformers and spins were searched with the learned potential OrbMol-v2. The lowest few of each spin were then relaxed in PBE0-D3(BJ), which also gave the harmonic vibrations. That used x2c-TZVPPall on C and H, and the energies' basis on other atoms.", "energies": "Single points on those structures, each with a search for lower electronic states, in x2c-TZVPPall (quadruple zeta from K on) with added diffuse functions, and with no counterpoise correction. Open shells are unrestricted, and so is a singlet where that lowers it. Each species has the spin that is lowest in ωB97M-V, which is the main method. ωB97M(2) is a double hybrid.", "CCSD(T)": "On restricted Hartree–Fock orbitals, in x2c-TZVPPall, plus MP2's change on going to x2c-QZVPPall with added diffuse functions. Hf to Hg instead have cc-pwCVTZ-PP and cc-pwCVQZ-PP, with core potentials. The valence is correlated, with any shells just under it, and the rest is frozen. It isn't extrapolated to a complete basis.", "thermal_terms": "An ideal gas at 1 bar, of rigid rotors with PBE0-D3(BJ)'s unscaled harmonic vibrations. The entropy of modes under about 100 cm⁻¹ is damped by Grimme's formula. Only one conformer counts, so entropies and free energies of floppy molecules are rough. All the methods share these terms, and the spin–orbit shift.", "charges_and_bond_orders": "Intrinsic charges and spin populations come from the DFT code's own form of intrinsic atomic orbitals, and bond orders are Wiberg–Mayer indices in similar orbitals.", "spin_orbit_coupling": "Only degenerate radicals' first-order lowering is counted, from their PBE0 orbitals, or for a free atom from the DFT code's built-in PBE atom."}, "check_against_measurements": "This reaction counts as unchecked, as the check had too few cases like it. On 36 measured main-group bond enthalpies (nearly all to H, halogens or alkyls, and none of them to Ga or In), ωB97M-V is off by a mean of 10 kJ/mol (3.1%), and passes the marks that were set beforehand.", "check_of_the_search": "Of 139 random reactions that were searched again, with 2.5 times the effort and other random starts, 0 of 263 species and 2 of 32 saddles came out over 4 kJ/mol lower. The largest fall in a barrier was 41 kJ/mol (13%). The reaction enthalpies moved by a mean of 0.1 kJ/mol (0.04%). That leaves out 1 whose repeat hadn't ended.", "products_less_reactants": {"enthalpy_at_298_K_kJ_per_mol": {"ωB97M-V": 329.8, "PBE0-D3(BJ)": 314.8, "r²SCAN-D4": 316.6, "ωB97M(2)": 331.3, "CCSD(T)": 335.3}, "agreement": "The 5 values agree on its sign. They span 20 kJ/mol, or 6% of ωB97M-V's.", "its_parts_kJ_per_mol": {"ωB97M-V electronic energy": 346.3, "spin–orbit shift": 0.0, "PBE0-D3(BJ) zero-point energy": -22.3, "heating to 298 K": 5.7}, "PBE0-D3(BJ)_entropy_at_298_K_J_per_mol_K": 119, "ωB97M-V_Gibbs_energy_at_1_bar_kJ_per_mol": {"298 K": 294, "500 K": 270, "700 K": 245}, "D3(BJ)_dispersion's_part_of_PBE0's_value_kJ_per_mol": 0.8}, "the_broken_bond_in_PBE0-D3(BJ)": {"ligand": "H", "distances_Å": {"Ga–H": 1.549}, "bond_order": 0.91, "relaxed_force_constant_N_per_m": 230, "ligand's_intrinsic_charge_e": -0.17, "ligand's_Bader_charge_e": -0.38, "electronic_energy_to_part_the_unrelaxed_fragments_kJ_per_mol": 332, "their_relaxation_afterwards_kJ_per_mol": {"the rest": -2, "the ligand": 0}}, "ceilings_on_the_rate": {"method": "A rough ceiling, as no path was searched: the equilibrium constant, times the rate at which the two products would rejoin if every collision of hard spheres 5 Å across did so, and at most kT/h. A barrier to rejoining, a change of spin or the need to line up makes the real rate lower, perhaps by powers of ten. It's the forward rate alone, in the high-pressure limit, so a small molecule at a reactor's pressure can be far slower, and a surface far faster. The rates aren't checked against measurements, and an error of 10 kJ/mol changes one 8-fold at 300 °C. The methods share their entropies, whose error can be tenfold too, and isn't in the spread.", "200 °C": {"log10_of_the_rate_per_s": {"ωB97M-V": -19.6, "PBE0-D3(BJ)": -17.9, "r²SCAN-D4": -18.1, "ωB97M(2)": -19.8, "CCSD(T)": -20.2}, "spread_across_methods_in_powers_of_ten": 2.3, "in_ωB97M-V": {"set_by": "the products' parting", "ΔH_kJ_per_mol": 332, "log10_of_the_prefactor_of_exp(−ΔH/RT)_per_s": 17.0}}, "300 °C": {"log10_of_the_rate_per_s": {"ωB97M-V": -13.2, "PBE0-D3(BJ)": -11.9, "r²SCAN-D4": -12.0, "ωB97M(2)": -13.4, "CCSD(T)": -13.7}, "spread_across_methods_in_powers_of_ten": 1.9, "in_ωB97M-V": {"set_by": "the products' parting", "ΔH_kJ_per_mol": 333, "log10_of_the_prefactor_of_exp(−ΔH/RT)_per_s": 17.1}}, "400 °C": {"log10_of_the_rate_per_s": {"ωB97M-V": -8.8, "PBE0-D3(BJ)": -7.6, "r²SCAN-D4": -7.8, "ωB97M(2)": -8.9, "CCSD(T)": -9.2}, "spread_across_methods_in_powers_of_ten": 1.6, "in_ωB97M-V": {"set_by": "the products' parting", "ΔH_kJ_per_mol": 333, "log10_of_the_prefactor_of_exp(−ΔH/RT)_per_s": 17.1}}}, "species": [{"species": "GaH2(OtBu)", "name": "(tert-butoxo)dihydridogallium", "formula": "C4H11GaO", "spin": "singlet", "starts_relaxed": {"by the learned potential": 32, "by DFT, until clearly higher": 2}, "in_PBE0-D3(BJ)": {"bonds_to_the_centre": [{"ligand": "H", "count": 2, "distances_Å": {"Ga–H": 1.541}, "bond_order": 0.94, "relaxed_force_constant_N_per_m": 240, "ligand's_intrinsic_charge_e": -0.14}, {"ligand": "OtBu", "count": 1, "distances_Å": {"Ga–O": 1.776}, "bond_order": 0.91, "relaxed_force_constant_N_per_m": 367, "ligand's_intrinsic_charge_e": -0.4}], "angles_degrees": {"H–Ga–H": [128], "H–Ga–O": [112, 120]}, "centre's_charge_e": {"intrinsic": 0.72, "Bader": 1.39}, "dipole_moment_D": 1.12, "highest_filled_level_eV": -7.75, "orbital_gap_eV": 6.57, "zero_point_energy_kJ_per_mol": 365.4, "entropy_at_298_K_J_per_mol_K": 379, "strongest_harmonic_infrared_bands_[cm⁻¹,km/mol]": [[733, 181], [1008, 123], [1225, 122], [1995, 127], [2035, 142]], "atoms_Å": "Ga 0.000 0.000 0.000; H -1.108 0.120 1.065; H -0.151 -0.101 -1.538; C 2.925 -1.421 -0.736; C 2.859 -0.110 0.039; C 3.020 1.074 -0.905; C 3.940 -0.079 1.109; O 1.620 -0.016 0.729; H 3.893 -1.541 -1.226; H 2.775 -2.264 -0.059; H 2.152 -1.452 -1.509; H 2.248 1.059 -1.679; H 3.992 1.053 -1.403; H 2.939 2.010 -0.349; H 4.935 -0.148 0.664; H 3.875 0.849 1.679; H 3.808 -0.914 1.799"}}, {"species": "GaH(OtBu)", "name": "(tert-butoxo)hydridogallium", "formula": "C4H10GaO", "spin": "doublet", "⟨S²⟩_in_ωB97M-V": 0.754, "starts_relaxed": {"by the learned potential": 32, "by DFT, until clearly higher": 1}, "in_PBE0-D3(BJ)": {"bonds_to_the_centre": [{"ligand": "H", "count": 1, "distances_Å": {"Ga–H": 1.59}, "bond_order": 0.92, "relaxed_force_constant_N_per_m": 180, "ligand's_intrinsic_charge_e": -0.13}, {"ligand": "OtBu", "count": 1, "distances_Å": {"Ga–O": 1.789}, "bond_order": 0.97, "relaxed_force_constant_N_per_m": 327, "ligand's_intrinsic_charge_e": -0.38}], "angles_degrees": {"H–Ga–O": [112]}, "centre's_charge_e": {"intrinsic": 0.51, "Bader": 0.95}, "centre's_intrinsic_spin_population": 0.71, "dipole_moment_D": 1.22, "highest_filled_level_eV": -5.7, "orbital_gap_eV": 3.12, "zero_point_energy_kJ_per_mol": 343.2, "entropy_at_298_K_J_per_mol_K": 383, "strongest_harmonic_infrared_bands_[cm⁻¹,km/mol]": [[622, 63], [1003, 123], [1224, 134], [1754, 217], [3114, 64]], "atoms_Å": "Ga 0.000 0.000 0.000; H -0.314 -0.089 1.556; C -2.631 2.007 -2.448; C -1.350 1.206 -2.259; C -0.144 2.035 -2.684; C -1.415 -0.086 -3.062; O -1.267 0.910 -0.876; H -2.771 2.278 -3.496; H -2.593 2.921 -1.853; H -3.491 1.421 -2.120; H -0.211 2.322 -3.736; H 0.777 1.461 -2.548; H -0.080 2.942 -2.081; H -1.533 0.115 -4.129; H -0.496 -0.664 -2.926; H -2.258 -0.693 -2.729"}}, {"species": "H", "name": "hydrogen atom", "formula": "H", "smiles": "[H]", "spin": "doublet", "⟨S²⟩_in_ωB97M-V": 0.75}], "run_times": ["search over shapes, conformers and spins, with the learned potential OrbMol-v2, 2 runs (16 to 17 atoms): 35 to 127 s each on 4 vCPUs (AMD EPYC, Intel Xeon).", "PBE0-D3(BJ) relaxations and vibrations, in the DFT code, 2 runs (16 to 17 atoms): 117 to 155 s each on 8 vCPUs (AMD EPYC).", "single points in four functionals, with PBE0's charges and bond orders, in the DFT code, 2 runs (16 to 17 atoms): 85 to 88 s each on 8 vCPUs (AMD EPYC).", "PBE0-D3(BJ) relaxations and vibrations, in the DFT code (1 atoms): 4 s on 4 vCPUs (Intel Xeon).", "single points in four functionals, with PBE0's charges and bond orders, in the DFT code (1 atoms): 7 s on 4 vCPUs (Intel Xeon).", "CCSD(T) in a triple-zeta basis, and MP2 in a quadruple-zeta one, in the DFT code, 2 runs (16 to 17 atoms): 124 to 678 s each on 16 vCPUs (AMD EPYC).", "CCSD(T) in a triple-zeta basis, and MP2 in a quadruple-zeta one, in the DFT code (1 atoms): 2 s on 4 vCPUs (AMD EPYC).", "PBE0-D3(BJ) single points of the two unrelaxed fragments, in the DFT code (16 atoms): 9 s on 4 vCPUs (AMD EPYC)."]}